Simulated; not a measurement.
{"formula": "TiNbNi2", "space_group": "P4/mmm", "property": "optical response and colour of a metal", "method": {"name": "r²SCAN", "program": "dft", "known_error": "In our tests on 21 metals, its reflectance near 633 nm missed the measured one by 4 percentage points in the median, but by 19 to 28 in copper, TiN and AuAl₂, and in an earlier test by 38 in VN."}, "notes": ["The spectrum is that of independent particles, without local fields or spin–orbit coupling. The free electrons' damping isn't calculated, but taken as 0.1 eV. The transitions between bands are smeared by 0.1 eV, and their lifetimes, which would smooth peaks and dips, are left out.", "A reflectance is a flat surface's at normal incidence, and the colour is that of its mirror reflection in daylight. They and ε are means over polarisations. The film is free-standing and has that mean ε, and the sunlight is AM1.5G. The sphere is far smaller than the wavelength, and a value for a range is a mean over photon energy. The dip is the lowest clear local minimum from 390 to 750 nm, and its place is only rough.", "The lowest plasmon is taken as the first energy at which ε₁ rises through zero with an ε₂ under 2, or under 5 if that zero is sharp. The strongest peak of energy loss can lie far higher. Over 8 eV ε₁ often grazes zero, so the plasmon can be many eV wide, and another zero could have counted. Its energy hasn't been tested against measurement."], "values": {"unscreened_plasma_energy_of_free_electrons_eV": 5.36, "least_unscreened_plasma_energy_over_polarisations_eV": 3.44, "polarisation_of_plasmon_and_onset": "across c", "lowest_plasmon_eV": 16.18, "interband_onset_eV": null, "reflectance_percent": {"450 nm": 48, "550 nm": 45, "633 nm": 52, "650 nm": 55}, "permittivity_at_633_nm": {"ε1": -2.5, "ε2": 14}, "dip_in_reflectance": {"wavelength_nm": 520, "reflectance_percent": 45}, "interband_ε2": {"0.5 eV": 54, "0.75 eV": 46, "1 eV": 46, "1.25 eV": 35, "1.5 eV": 26, "2 eV": 13, "3 eV": 23, "5 eV": 14}, "plasmonic_quality_−ε1/ε2_at_633_nm": 0.18, "colour_CIELAB": {"L*": 74, "a*": 5, "b*": -2, "C*": 6}, "sunlight_absorbed_by_an_opaque_piece_percent": 39, "daylight_through_a_10_nm_film_percent": 30, "width_of_hyperbolic_range_eV": 0.0, "absorption_of_a_small_sphere_in_water_um2_per_um3": {"400 to 700 nm": 13, "700 to 1350 nm": 4.5}, "mean_interband_ε2_from_800_to_2500_nm": 41}, "structure": {"cell": {"a": 2.917, "c": 6.457}, "sites": [["Ti", "1a", 0, 0, 0], ["Nb", "1b", 0, 0, 0.5], ["Ni", "2h", 0.5, 0.5, 0.2149]], "relaxed_in": "r²SCAN", "starting_structure": "a calculated one from the Alexandria database"}, "ground_state": {"method": "r²SCAN", "program": "dft", "energy_above_hull_meV_per_atom": 90, "magnetic_order": "none"}, "notes_on_the_results": {"notes": ["The free electrons' plasma energy is 5.36 eV (6.1 across c and 3.4 along c). The plasmon is given for light polarised across c, where the crystal conducts best. That polarisation's ε₁ first rises through zero at 2.04 eV, but with an ε₂ of 15 that is too damped to count as a plasmon. The lowest zero that is sharp, or has little loss, is the plasmon at 16.18 eV.", "Up to 8 eV, the mean ε₂ of the transitions between bands has a local peak of 23 at 3.0 eV. For light polarised across c, the ε₂ of the transitions between bands is already over 1 at 0.3 eV, the lowest energy that is looked at, so no onset is given. A clear window, in which it stays under 1 just above the plasmon, is looked for only where the plasmon lies under 5 eV.", "At 633 nm, depending on the polarisation, it reflects 51% across c and 54% along c, a contrast of 3 points.", "Between 0.5 and 5 eV, a small sphere of it in water absorbs with its most prominent peak at 2.03 eV, where its cross-section for each volume is 15 μm² per μm³ and ε is −1.4 + 12i for the polarisation that absorbs most. By 5 eV that cross-section has risen further, to 36. The sphere's plasmon needs ε₁ near −3.5 and a small ε₂.", "From 0.36 eV to 1.43 eV, ε₁ is negative for one polarisation and positive for another, and that is the widest of several such stretches. But to count as hyperbolic it has to be larger in size than ε₂ in both, and no such range is 0.05 eV wide. Within that stretch it comes nearest at 1.28 eV, where ε is −23 + 34i across c and 4.6 + 38i along c."]}, "run_times": {"this_property": ["r²SCAN single point with independent-particle optics (4 atoms, 1,152 k-points, 70 bands, k·p interpolation between the k-points): 49 s on 4 vCPUs (AMD EPYC)."]}}